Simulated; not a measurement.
{"formula": "AgV3O8", "space_group": "P-3m1", "property": "orbital make-up of the electronic states", "method": {"name": "r²SCAN, with Löwdin's projections of the states", "program": "our DFT code", "known_error": "In our tests on 61 crystals, our DFT code and VASP agreed within 0.05 eV on a centre and 1 point on a share nine times in ten, but another choice of orbitals often changes a share by 10 to 60% of itself, and typically moves a centre by 0.1 eV, or by 0.3 for an early metal's d and 0.7 for a metal's p."}, "notes": ["Our DFT code projects the states on free atoms' orbitals, made orthogonal by Löwdin's method, and our own script averages over energy, so counts and shares are approximate.", "A shell's centre is the mean energy of the middle 80% of its filled states, over all its element's atoms, and its marks are the means around their 10% and 90% points. Its count includes its share of the bonds, so a formally empty shell has one too.", "What a shell has below the lowest energy that is counted, as in the 2s bands of N, O and F, is left out, so its count can be short.", "Energies are from the valence-band top, and states are counted down to −12 eV. A shell may have gaps between its marks, so its centre is a mean and needn't be a level. Weight in a distant band can pull a mark far out, and the centre too.", "The shares of the highest filled and the lowest empty state are means over any states that are degenerate with them. Those within 0.3 eV can differ, since a flatter band nearby can outweigh that state.", "The rest of the states lies in shells that aren't named, such as most elements' outer s, or in no orbital, as between the atoms. Most metals' empty p shells aren't projected on, so their neighbours' counts and shares take in part of that weight.", "The remaining notes are on the crystal's structure and ground state.", "r²SCAN puts Cu's and Ag's filled d levels too high, so such a compound's gap is typically 0.8 to 1.5 eV too narrow, and can close."], "caution": "The crystal's structure or ground state is in some doubt; see the notes after the results.", "structure": {"cell": {"a": 5.457, "c": 6.312}, "sites": [["Ag", "1a", 0, 0, 0], ["V", "1b", 0, 0, 0.5], ["V", "2d", "1/3", "2/3", 0.2367], ["O", "2d", "1/3", "2/3", 0.9819], ["O", "6i", 0.1581, 0.8419, 0.326]], "relaxed_in": "r²SCAN", "starting_structure": "a calculated one from the Alexandria database"}, "values": {"filled_shells": {"Ag 4d": {"electrons_per_atom": 9.9, "centre_eV": -1.02, "lower_mark_eV": -2.7, "upper_mark_eV": -0.1}, "V 3d": {"electrons_per_atom": 2.9, "centre_eV": -3.97, "lower_mark_eV": -5.5, "upper_mark_eV": -1.9}, "O 2p": {"electrons_per_atom": 4.7, "centre_eV": -2.91, "lower_mark_eV": -5.1, "upper_mark_eV": -0.8}}, "shares_within_0.3_eV_of_the_valence_band_top_percent": {"Ag 4d": 53, "O 2p": 43, "V 3d": 4, "the rest": 1}, "shares_within_0.3_eV_of_the_conduction_band_bottom_percent": {"V 3d": 80, "O 2p": 17, "Ag 4d": 1, "the rest": 2}, "shares_of_the_highest_filled_state_percent": {"O 2p": 57, "Ag 4d": 39, "V 3d": 3, "the rest": 1}, "shares_of_the_lowest_empty_state_percent": {"V 3d": 84, "O 2p": 12, "Ag 4d": 2, "the rest": 1}}, "ground_state": {"method": "r²SCAN", "program": "our DFT code", "energy_above_hull_meV_per_atom": 102, "magnetic_order": "none"}, "notes_on_the_results": {"notes": ["The remaining notes are on the crystal's structure and ground state.", "The crystal lies 102 meV per atom above another structure of this formula, one from Alexandria in space group P2_1/m."]}, "run_times": {"this_property": ["Our DFT code, r²SCAN single point with density of states (12 atoms, 144 k-points, 1,296-point k-mesh for the density of states): 11 s on 16 vCPUs (AMD EPYC)."]}}